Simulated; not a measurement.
{"formula": "Ag2WO4", "space_group": "Fd-3m", "property": "relaxed structure and ground state", "method": {"name": "rVV10", "program": "VASP 6.6.1", "in_general": "The crystal is relaxed with density functional theory in VASP, a plane-wave PAW code, using rVV10, a nonlocal van der Waals functional, with spin. DFT starts from a learned potential's guess (PET-MAD or PET-OMat) where that lies near the starting structure, and from the starting structure too where the guess goes far. A few collinear magnetic orders are tried wherever a moment survives, and the relaxation keeps the starting symmetry unless such an order lowers it. All this is at 0 K, for perfectly ordered crystals, without zero-point energy, spin–orbit coupling or a Hubbard U. VASP gives the energies, forces and stresses, and our own optimiser moves the atoms and the cell, with the stress corrected for the finite cutoff."}, "values": {"volume_Å3_per_atom": 15.03, "density_g_per_cm3": 7.32, "formation_energy_eV_per_atom": -1.391, "band_gap_eV": 1.4, "least_direct_gap_eV": 1.4, "magnetic_order": "none"}, "structure": {"origin_choice": 2, "cell": {"a": 9.441}, "sites": [["Ag", "16c", 0, 0, 0], ["W", "8b", 0.375, 0.375, 0.375], ["O", "32e", 0.2641, 0.2641, 0.2641]], "relaxed_in": "rVV10", "starting_structure": "a calculated one from the Open Quantum Materials Database", "before_relaxation": {"space_group": "Fd-3m", "origin_choice": 2, "cell": {"a": 9.34}, "sites": [["Ag", "16c", 0, 0, 0], ["W", "8b", 0.375, 0.375, 0.375], ["O", "32e", 0.2635, 0.2635, 0.2635]]}}, "notes_on_the_results": {"notes": ["Relaxed Ag₂WO₄: space group Fd-3m, 14 atoms in the primitive cell, 15.03 Å³ per atom, 7.32 g/cm³", "Neighbours: Ag has 6 O at 2.50 Å [AgO₆ octahedron, angles 84 to 96°]. W has 4 O at 1.81 Å [WO₄ tetrahedron]. O has 1 W at 1.81 Å and 3 Ag at 2.50 Å. The shortest Ag–Ag distance is 3.34 Å and Ag–W 3.91 Å.", "Formation energy: −1.391 eV per atom, from fcc Ag (space group Fm-3m), bcc W (space group Im-3m) and O₂ molecules.", "Magnetism: no moments survive from a start with parallel spins.", "Band gap (rVV10): 1.40 eV, direct, at Γ."]}, "run_times": {"this_calculation": ["The learned potential PET-MAD, first guess at the structure, which DFT may not use (14 atoms): 17 s on 4 vCPUs (AMD EPYC).", "VASP, rVV10 single point, 2 runs (14 atoms): 84 s (5×5×5 k-mesh) and 1.8 min (3×3×3 k-mesh, spin-polarised, light settings) on 16 vCPUs (AMD EPYC).", "The learned potential PET-OMat, finite-difference Hessian to precondition DFT's relaxation (14 atoms): 12 s on 4 vCPUs (AMD EPYC).", "VASP, rVV10 relaxation (14 atoms, 3×3×3 k-mesh, 3 steps): 2.5 min on 16 vCPUs (AMD EPYC).", "VASP, rVV10 single point with band energies (14 atoms, 4×4×4 k-mesh, bands at 22 k-points): 2.9 min on 16 vCPUs (AMD EPYC).", "Together these used 2.3 vCPU-hours."]}}